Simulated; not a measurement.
{"formula": "Y3AlN", "space_group": "Pm-3m", "property": "Bader charges", "method": {"name": "r²SCAN, with Bader's analysis of the density", "program": "our DFT code", "known_error": "In our tests on over 100 crystals, our DFT code's and VASP's mean charges of an element differed by 0.01 e in the median, and by about 0.3 e at most, in perchlorates, where our DFT code's match a calculation with all the electrons."}, "notes": ["A Bader charge is not an oxidation state: in a salt it's usually smaller, and in an alloy it also counts how the atoms share the space.", "Our own script averages the atoms' charges, and gives any maximum of the density on a bond between two like atoms of a non-metal or metalloid to those atoms.", "Electrons between the atoms, as in an electride, count as an atom's unless the density has a maximum there."], "values": {"mean_charges_e": {"Y": 1.48, "Al": -2.34, "N": -2.09}, "mean_basin_volumes_Å3": {"Y": 17.4, "Al": 40.9, "N": 15.6}}, "structure": {"cell": {"a": 4.769}, "sites": [["Y", "3c", 0, 0.5, 0.5], ["Al", "1a", 0, 0, 0], ["N", "1b", 0.5, 0.5, 0.5]], "relaxed_in": "r²SCAN", "starting_structure": "a calculated one, made by putting other elements into a structure from the Materials Project or the Crystallography Open Database and relaxing it with the learned potential PET-OMat"}, "ground_state": {"method": "r²SCAN", "program": "our DFT code", "energy_above_hull_meV_per_atom": 0, "magnetic_order": "none"}, "run_times": {"this_property": ["Our DFT code, r²SCAN single point with Bader charges (5 atoms, 864 k-points): 5 s on 4 vCPUs (AMD EPYC)."]}}